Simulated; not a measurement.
{"formula": "FeAl2O4", "space_group": "Fd-3m", "property": "relaxed structure and ground state", "method": {"name": "revPBE+D3", "program": "dft", "in_general": "The crystal is relaxed with density functional theory in a plane-wave PAW code, using revPBE+D3, with spin. That is revPBE, a GGA functional, with the D3(BJ) correction for dispersion forces. DFT starts from a learned potential's guess (PET-MAD or PET-OMat) where that lies near the starting structure, and from the starting structure too where the guess goes far. A few collinear magnetic orders are tried wherever a moment survives, and the relaxation keeps the starting symmetry unless such an order lowers it. All this is at 0 K, for perfectly ordered crystals, without zero-point energy, spin–orbit coupling or a Hubbard U.", "caveats": ["The ground state's runs didn't search the filling of the open d or f shell, so a state of lower energy, perhaps with a gap, may have been missed."]}, "caution": "Some of these results are doubtful; see the notes after them.", "values": {"volume_Å3_per_atom": 9.66, "density_g_per_cm3": 4.27, "formation_energy_eV_per_atom": -2.397, "band_gap_eV": 0.0, "magnetic_order": "antiferromagnetic", "net_spin_moment_μB_per_formula_unit": 0.0, "largest_atomic_spin_moment_μB": 3.15}, "structure": {"origin_choice": 2, "cell": {"a": 8.149}, "sites": [["Fe", "8a", 0.125, 0.125, 0.125], ["Al", "16d", 0.5, 0.5, 0.5], ["O", "32e", 0.2647, 0.2647, 0.2647]], "relaxed_in": "revPBE+D3", "starting_structure": "a calculated one from the Materials Project", "before_relaxation": {"space_group": "Fd-3m", "origin_choice": 2, "cell": {"a": 8.127}, "sites": [["Fe", "8a", 0.125, 0.125, 0.125], ["Al", "16d", 0.5, 0.5, 0.5], ["O", "32e", 0.2652, 0.2652, 0.2652]]}}, "notes_on_the_results": {"notes": ["Relaxed FeAl₂O₄: space group Fd-3m, 14 atoms in the primitive cell, 9.66 Å³ per atom, 4.27 g/cm³", "Neighbours: Fe has 4 O at 1.97 Å [FeO₄ tetrahedron]. Al has 6 O at 1.92 Å [AlO₆ octahedron, angles 83 to 97°]. O has 3 Al at 1.92 Å and 1 Fe at 1.97 Å. The shortest Al–Al distance is 2.88 Å, Fe–Al 3.38 Å and Fe–Fe 3.53 Å.", "Formation energy: −2.397 eV per atom, from ferromagnetic bcc Fe (space group Im-3m), fcc Al (space group Fm-3m) and O₂ molecules.", "D3's coefficients for Fe aren't steady in this crystal. As its lengths go from 85% to 102%, their change moves D3's energy by 104 meV per atom, by the program s-dftd3. In our tests of HSE06+D3, crystals in which it moved by over 8 meV per atom typically came out 2% larger in volume than in r²SCAN+rVV10, and others 3% smaller. So this cell and its energy may be false.", "Magnetism: undecided, since the states that were compared may fill their orbitals differently. The results here are for the one that ends lowest, which is antiferromagnetic, with no net moment. Spins are opposed in all of the Fe–Fe pairs at 3.53 Å. The spins form alternating (100) layers, 2.0 Å apart. The moments within atomic spheres, whose radii are about 0.4 of each atom's shortest bond and so grow with it, are Fe ±3.15, O ±0.06 μB.", "This is the lowest state found from 20 collinear starts. On one structure close to the final one, rougher runs with fewer k-points give the states these energies in meV per Fe, by the share of Fe–Fe pairs that are opposed: this order (all at 3.53 Å and none at 5.72 Å), −32; 3/4 at 3.53 Å and half at 5.72 Å, −28; half at 3.53 Å and all at 5.72 Å, −23; half at 3.53 Å and none at 5.72 Å, −18.7; parallel, 0. With each relaxed and with the full k-points, this state lies 32 meV per Fe below parallel spins. The list leaves out further states, from −12.3 up.", "The starting symmetry leaves electrons in a partly filled degenerate level, so strains that split it were tried too, and led to this state. Parallel spins weren't found with it split alike, so the difference between the two isn't a coupling of spins alone, and isn't counted as one.", "That distortion strains the crystal by up to 1.6% and shifts atoms by up to 0.02 Å, which is averaged out in the structure above.", "Band gap (revPBE+D3): none, or under 0.05 eV, as the valence and conduction bands touch or nearly do. They are at most 0.02 eV apart, and the search goes no further. The density of states at the Fermi level, averaged over about 0.1 eV, is 0.35 per eV per atom."], "on_the_method": {"caveats": ["D3's coefficients for Fe aren't steady in this crystal. As its lengths go from 85% to 102%, their change moves D3's energy by 104 meV per atom, by the program s-dftd3. In our tests of HSE06+D3, crystals in which it moved by over 8 meV per atom typically came out 2% larger in volume than in r²SCAN+rVV10, and others 3% smaller. So this cell and its energy may be false.", "D3's coefficients change steeply with this crystal's size, which may have given it a false cell, energy, modulus or magnetic order."]}}, "run_times": {"this_calculation": ["revPBE+D3 single point, 26 runs: from 2 s (14 atoms, 5×5×5 k-mesh, light settings) to 53 s (14 atoms, 9×9×9 k-mesh, spin-polarised) on 4 vCPUs, summing to 6.2 min.", "revPBE+D3 single point, 3 runs (28 atoms, 64 k-points, spin-polarised, light settings): 5 s each on 16 vCPUs (AMD EPYC), summing to 15 s.", "revPBE+D3 relaxation, 5 runs (14 atoms, spin-polarised): from 14 s (7×7×7 k-mesh, 5 steps) to 59 s (7×7×7 k-mesh, 9 steps) on 16 vCPUs, summing to 2.9 min.", "revPBE+D3 single point with band energies (14 atoms, 9×9×9 k-mesh, bands at 154 k-points, spin-polarised): 53 s on 16 vCPUs (Intel Xeon).", "s-dftd3, D3 dispersion energies at several volumes (14 atoms): 1 s on 4 vCPUs (AMD EPYC).", "Together these used 89 vCPU-minutes."]}}